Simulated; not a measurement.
{"formula": "CaRhPtGa2", "space_group": "I-4m2", "property": "plasma frequency and Fermi velocity", "method": {"name": "r²SCAN", "program": "The DFT code and BoltzTraP2 26.3.1", "known_error": "In our tests on 28 metals, its plasma frequencies missed the measured ones by 13% in the median and were mostly too high, most of all in the magnets Fe and FeSn, at 1.7 and 2.6 times the measured."}, "notes": ["BoltzTraP2 interpolated the bands from 210 irreducible k-points. The sums over the Fermi surface are at 300 K, without spin–orbit coupling. The plasma frequency is Drude's, unscreened. All electrons are taken to have one mean free path λ, which isn't calculated. Correlations that make electrons heavier are left out."], "values": {"plasma_frequency_eV": 4.72, "rms_fermi_velocity_1e5_m_per_s": 6.48, "resistivity_times_mean_free_path_1e-16_ohm_m2": 14.9, "lowest_plasma_frequency_eV": 4.27, "highest_plasma_frequency_eV": 5.5, "resistivity_times_mean_free_path_along_best_axis_1e-16_ohm_m2": 11.7, "resistivity_times_mean_free_path_along_worst_axis_1e-16_ohm_m2": 17.2}, "structure": {"cell": {"a": 4.183, "c": 10.429}, "sites": [["Ca", "2a", 0, 0, 0], ["Rh", "2c", 0, 0.5, 0.25], ["Pt", "2d", 0, 0.5, 0.75], ["Ga", "4e", 0, 0, 0.3765]], "relaxed_in": "r²SCAN", "starting_structure": "a calculated one from the Alexandria database"}, "ground_state": {"method": "r²SCAN", "program": "dft", "energy_above_hull_meV_per_atom": 31, "magnetic_order": "none"}, "notes_on_the_results": {"notes": ["The plasma frequency is 4.27 eV in the ab plane and 5.50 along c, with a root mean square of 4.72. On their own k-mesh, these sums have 0.37 states per eV and atom at the Fermi level.", "The resistivity times λ is 17.2 × 10⁻¹⁶ Ω m² in the ab plane and 11.7 along c, with a harmonic mean of 14.9."]}, "run_times": {"this_property": ["r²SCAN single point with band energies, 3 runs (5 atoms, 512 k-points): from 24 s (bands at 89 k-points) to 63 s (bands at 320 k-points) on 4 vCPUs (Intel Xeon), summing to 1.9 min.", "BoltzTraP2, band interpolation and Boltzmann transport, 2 runs (5 atoms, 4 bands): 8 s (89 irreducible k-points) and 8 s (210 irreducible k-points) on 4 vCPUs (Intel Xeon).", "Together these used 8.9 vCPU-minutes."]}}